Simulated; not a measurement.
{"formula": "BaCaGeS4", "space_group": "P2_1/m", "property": "Seebeck coefficient against doping and temperature", "of": {"carriers": "electrons"}, "method": {"name": "Boltzmann equation at a constant relaxation time, on HSE06's bands with spin–orbit coupling, as our own script fitted them to its levels and r²SCAN's", "program": "The DFT code and BoltzTraP2 26.3.1", "known_error": "In our only tests with gaps over 1 eV in r²SCAN, on three oxides and TiCoSb, whose gaps reach 2.2 eV, it fell short of all 14 measured coefficients, typically by a third."}, "notes": ["BoltzTraP2 interpolated the bands from 366 k-points that symmetry leaves distinct, and misses further points near the edges by about 1 meV.", "Each mass is that of one parabolic band with as many electrons and the same conductivity or Seebeck coefficient.", "The values without an axis are for grains of all orientations side by side. In so low a symmetry the axes are the conductivity's principal ones, which are found anew at each doping and temperature.", "While one sign of carrier conducts, the coefficient depends on how the relaxation time changes with energy, and not on its length. The second set of values has scattering in proportion to the density of states, which in doped crystals missed measurements by more, nearly always falling short, and sometimes had the wrong sign.", "Doping only moves the Fermi level in the static crystal's bands, which is crude at 10²¹ per cm³. Phonon drag and polarons are left out, and whether the crystal can be so doped or so heated isn't calculated.", "The remaining notes are on the crystal's structure and ground state.", "The gap in r²SCAN+rVV10 is typically 20 to 30% too narrow, by our tests."], "structure": {"cell": {"a": 6.6, "b": 6.697, "c": 8.36, "beta": 107.79}, "sites": [["Ba", "2e", 0.2382, 0.25, 0.4342], ["Ca", "2e", 0.27, 0.25, 0.9452], ["Ge", "2e", 0.7217, 0.25, 0.8179], ["S", "2e", 0.9109, 0.25, 0.64], ["S", "2e", 0.9233, 0.25, 0.0789], ["S", "4f", 0.5004, 0.0051, 0.2319]], "relaxed_in": "r²SCAN+rVV10", "starting_structure": "a calculated one, made by putting other elements into a structure from the Materials Project or the Crystallography Open Database and relaxing it with the learned potential PET-OMat"}, "values": {"net_doping_per_cm3": [1e+18, 1e+19, 1e+20, 1e+21], "seebeck_coefficient_microvolt_per_K": {"300 K": [-470, -276, -120, -56], "600 K": [-600, -404, -225, -100], "900 K": [-681, -484, -294, -134]}, "seebeck_coefficient_with_scattering_by_density_of_states_microvolt_per_K": {"300 K": [-408, -216, -55, -12], "600 K": [-502, -306, -121, -19], "900 K": [-571, -373, -183, -43]}, "seebeck_coefficient_by_axis_microvolt_per_K": {"best conducting": {"300 K": [-475, -282, -130, -62], "600 K": [-614, -418, -238, -104], "900 K": [-690, -493, -301, -133]}, "second": {"300 K": [-449, -255, -126, -47], "600 K": [-608, -412, -230, -97], "900 K": [-688, -490, -299, -141]}, "third": {"300 K": [-482, -288, -90, -40], "600 K": [-549, -352, -171, -87], "900 K": [-634, -437, -251, -130]}}, "conductivity_over_relaxation_time_1e18_per_ohm_m_s": {"300 K": [0.036, 0.36, 3.3, 22], "600 K": [0.03, 0.3, 2.8, 20], "900 K": [0.024, 0.24, 2.3, 18]}, "conductivity_over_relaxation_time_by_axis_1e18_per_ohm_m_s": {"best conducting": {"300 K": [0.057, 0.57, 5.5, 45], "600 K": [0.052, 0.52, 5.0, 40], "900 K": [0.044, 0.43, 4.2, 35]}, "second": {"300 K": [0.028, 0.28, 2.4, 17], "600 K": [0.021, 0.21, 2.0, 15], "900 K": [0.018, 0.17, 1.7, 13]}, "third": {"300 K": [0.023, 0.23, 2.1, 5.8], "600 K": [0.018, 0.17, 1.4, 6.0], "900 K": [0.011, 0.11, 0.98, 5.7]}}, "fermi_level_above_the_conduction_band_bottom_eV": {"300 K": [-0.08, -0.01, 0.08, 0.25], "600 K": [-0.22, -0.1, 0.04, 0.23], "900 K": [-0.4, -0.22, -0.04, 0.19]}, "conductivity_mass_in_electron_masses": {"300 K": [0.78, 0.78, 0.84, 1.3], "600 K": [0.93, 0.94, 1.0, 1.4], "900 K": [1.2, 1.2, 1.2, 1.6]}, "seebeck_mass_in_electron_masses": {"300 K": [0.83, 0.84, 0.98, 1.9], "600 K": [1.1, 1.2, 1.3, 1.8], "900 K": [1.4, 1.4, 1.5, 1.7]}, "highest_power_factor_over_relaxation_time_1e10_W_per_m_K2_s": {"300 K": 8.1, "600 K": 21, "900 K": 33}, "doping_at_that_power_factor_per_cm3": {"300 K": 6e+20, "600 K": 6e+20, "900 K": 8e+20}, "seebeck_coefficient_at_that_power_factor_microvolt_per_K": {"300 K": -73, "600 K": -123, "900 K": -151}, "with_a_coefficient_of_at_least_100_microvolt_per_K": {"highest_power_factor_over_relaxation_time_1e10_W_per_m_K2_s": {"300 K": 5.5}, "doping_at_that_power_factor_per_cm3": {"300 K": 2e+20}, "seebeck_coefficient_at_that_power_factor_microvolt_per_K": {"300 K": -101}}, "gap_of_these_bands_eV": 3.43}, "ground_state": {"method": "r²SCAN+rVV10", "program": "dft", "energy_above_hull_meV_per_atom": 11, "magnetic_order": "none"}, "notes_on_the_results": {"notes": ["The bands are r²SCAN's, corrected by a fit to HSE06's own levels at 36 k-points. Near the edges the fit misses a point that is left out of it by about 2 meV, on average.", "The bands have a gap of 3.43 eV, against a gap of 2.83 eV in r²SCAN with spin–orbit coupling.", "Within 0.3 eV of their bottom, the conduction bands have minima at the zone-boundary point k = (0.5, 0, 0) (one valley), at a point near k = (0.37, 0, 0.06) (2 valleys, 0.19 eV higher) and at the zone-boundary point k = (0.5, 0, 0) (one valley, 0.28 eV higher). Here k is in the reciprocal axes of the conventional cell. Valleys with a barrier of under 15 meV between them count as one.", "The highest power factor is sought among the dopings of 10¹⁷ to 10²¹ per cm³ that give the coefficient the carriers' own sign, and leave the Fermi level within 0.5 eV of the gap. At 300 K its coefficient is under 100 μV/K in size, so the carriers' own conduction of heat would leave a poor thermoelectric."]}, "run_times": {"this_property": ["r²SCAN single point (14 atoms, 24 k-points): 12 s on 4 vCPUs (AMD EPYC).", "r²SCAN single point (14 atoms, 120 k-points): 11 s on 16 vCPUs (AMD EPYC).", "r²SCAN single point with band energies (14 atoms, 24 k-points, bands at 87 k-points): 19 s on 16 vCPUs (AMD EPYC).", "r²SCAN single point with band energies, 2 runs (14 atoms, 24 k-points): 15 s (bands at 11 k-points) and 23 s (bands at 38 k-points) on 4 vCPUs (AMD EPYC).", "r²SCAN+SOC single point with band energies, 7 runs (14 atoms, 24 k-points): from 9 s (bands at 6 k-points) to 55 s (bands at 112 k-points) on 16 vCPUs (AMD EPYC), summing to 3.8 min.", "Gaussian-process model of a hybrid's correction to the bands, 3 runs: 2 to 3 s each on 4 vCPUs (AMD EPYC), summing to 7 s.", "HSE06+SOC single point with band energies, 2 runs (14 atoms, 12 k-points, light settings): 1.9 min (bands at 18 k-points) and 2.0 min (bands at 12 k-points) on 16 vCPUs.", "BoltzTraP2, band interpolation and Boltzmann transport (14 atoms, 12 bands, 366 irreducible k-points): 5 s on 4 vCPUs (AMD EPYC).", "BoltzTraP2, band interpolation and search for valleys (14 atoms, 12 bands, 366 irreducible k-points): 2 s on 4 vCPUs (AMD EPYC).", "Together these used 2.3 vCPU-hours."]}}